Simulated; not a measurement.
{"formula": "Zn4NiSe5", "space_group": "P1", "property": "electric field gradients and quadrupole couplings", "method": {"name": "r²SCAN", "program": "our DFT code", "known_error": "In our tests on 74 crystals, none a known magnet or with a U, 83 quadrupole couplings lay typically 10% from the measured ones, but small ones can be far off, and in four salts with nearly degenerate d orbitals Fe's Mössbauer splittings were mostly 1.6 to 3 times too large."}, "notes": ["The gradients are for atoms at rest. Vzz is the tensor's principal value of largest size. A coupling is the size of eQVzz/h, for the isotope's tabulated quadrupole moment Q (Stone, IAEA, INDC(NDS)-0833, 2021). A site's number counts its element's sites in the structure's order.", "The gradient at Ni is less sure than the known error says. In our repeats of gradients over 0.3 × 10²¹ V/m² that passed our other checks, our DFT code's and VASP's sizes differed by over a quarter at 17 of 48 sites of Ni and 12 of 44 of Ir, against 4% of all others.", "The gradients are those of the magnetic state, whose order, uneven filling of the orbitals or slight distortion can give a site a gradient or an asymmetry that the structure's symmetry forbids. Where it makes a site's atoms differ, the largest is given. An NQR line leaves out the hyperfine field of that order, which would split it.", "The remaining notes are on the crystal's structure and ground state.", "r²SCAN can choose the wrong magnetic order, or give one to a crystal that really has none."], "caution": "Some of these results are doubtful; see the notes after them.", "values": {"sites": {"Zn1": {"Vzz_1e21_V_per_m2": -0.54, "asymmetry": 0.87, "Vzz_axis": "at 30° to its shortest bond (to Se)", "isotope": "67Zn", "quadrupole_coupling_size_MHz": 1.59, "highest_NQR_line_MHz": 0.429}, "Zn2": {"Vzz_1e21_V_per_m2": 0.49, "asymmetry": 0.97, "Vzz_axis": "at 52° to its shortest bond (to Se)", "isotope": "67Zn", "quadrupole_coupling_size_MHz": 1.46, "highest_NQR_line_MHz": 0.387}, "Zn3": {"Vzz_1e21_V_per_m2": 0.62, "asymmetry": 0.08, "Vzz_axis": "at 80° to its shortest bond (to Se)", "isotope": "67Zn", "quadrupole_coupling_size_MHz": 1.84, "highest_NQR_line_MHz": 0.552}, "Zn4": {"Vzz_1e21_V_per_m2": 0.59, "asymmetry": 0.62, "Vzz_axis": "at 31° to its shortest bond (to Se)", "isotope": "67Zn", "quadrupole_coupling_size_MHz": 1.73, "highest_NQR_line_MHz": 0.488}, "Ni": {"Vzz_1e21_V_per_m2": 6.12, "asymmetry": 0.46, "isotope": "61Ni", "quadrupole_coupling_size_MHz": 24.0, "highest_NQR_line_MHz": 12.4}, "Se1": {"Vzz_1e21_V_per_m2": -2.13, "asymmetry": 0.52}, "Se2": {"Vzz_1e21_V_per_m2": -6.05, "asymmetry": 0.68}, "Se3": {"Vzz_1e21_V_per_m2": -0.99, "asymmetry": 0.64}, "Se4": {"Vzz_1e21_V_per_m2": -1.43, "asymmetry": 0.31}, "Se5": {"Vzz_1e21_V_per_m2": 1.53, "asymmetry": 0.58}}}, "structure": {"cell": {"a": 3.981, "b": 6.855, "c": 8.886, "alpha": 74.44, "beta": 78.04, "gamma": 74.89}, "sites": [["Zn", "1a", 0, 0, 0], ["Zn", "1a", 0.2065, 0.4008, 0.1955], ["Zn", "1a", 0.4155, 0.792, 0.4062], ["Zn", "1a", 0.6338, 0.1899, 0.6], ["Ni", "1a", 0.7809, 0.5853, 0.8073], ["Se", "1a", 0.0375, 0.2532, 0.7467], ["Se", "1a", 0.1904, 0.6549, 0.9414], ["Se", "1a", 0.4077, 0.0469, 0.1525], ["Se", "1a", 0.6151, 0.4464, 0.3476], ["Se", "1a", 0.824, 0.8356, 0.5599]], "relaxed_in": "r²SCAN", "starting_structure": "a guess, made by putting other elements into another crystal's structure, and relaxing or resizing it with learned potentials"}, "ground_state": {"method": "r²SCAN", "program": "our DFT code", "energy_above_hull_meV_per_atom": 44, "magnetic_order": "antiferromagnetic"}, "notes_on_the_results": {"notes": ["Where the asymmetry is near 1, Vzz's sign and axis say little.", "The remaining notes are on the crystal's structure and ground state.", "The crystal's relaxation began in space group Cm with 10 atoms in the primitive cell, and didn't keep that symmetry.", "Without a U, the gap in r²SCAN of a compound with moments on an open d shell can be several times too narrow."]}, "run_times": {"this_property": ["Our DFT code, r²SCAN single point with electric field gradients (20 atoms, 96 k-points, spin-polarised): 1.9 min on 16 vCPUs (AMD EPYC)."]}}